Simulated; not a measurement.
{"formula": "FeAuBr3Cl", "space_group": "P1", "property": "band gap", "method": {"name": "HSE06, without phonons or spin–orbit coupling, but for the values that name the coupling", "program": "dft", "known_error": "In our tests on 44 magnetic insulators of 3d metals, HSE06 missed the measured gap, mostly an edge of absorption, by 0.7 eV on average, and was usually too wide."}, "notes": ["Whether the gap is direct is judged in the zone of the magnetic cell, which is twice as large as the crystal's primitive cell and folds its bands.", "That is with the moments along c, and is only an estimate, since a magnet's band edges may be other states in the two methods.", "The remaining notes are on the crystal's structure and ground state.", "r²SCAN+U+rVV10 can choose the wrong magnetic order, or give one to a crystal that really has none."], "caution": "The crystal's structure or ground state is in some doubt; see the notes after the results.", "structure": {"cell": {"a": 5.585, "b": 5.83, "c": 6.736, "alpha": 113.95, "beta": 112.08, "gamma": 95.07}, "sites": [["Fe", "1a", 0, 0, 0], ["Au", "1a", 0.8525, 0.3541, 0.7013], ["Br", "1a", 0.1515, 0.0783, 0.7318], ["Br", "1a", 0.342, 0.8807, 0.228], ["Br", "1a", 0.5768, 0.6542, 0.7169], ["Cl", "1a", 0.8999, 0.3293, 0.2231]], "relaxed_in": "r²SCAN+U+rVV10 (U = 2.5 eV on Fe)", "starting_structure": "a calculated one from the Open Quantum Materials Database"}, "values": {"band_gap_eV": 2.02, "gap_type": "indirect", "least_direct_gap_eV": 2.09, "band_gap_with_spin_orbit_eV": 1.94, "sizes_of_the_largest_moments_within_atomic_spheres_μB": {"Fe": 3.85, "Cl": 0.17, "Br": 0.16}}, "ground_state": {"method": "r²SCAN+U+rVV10", "program": "dft", "energy_above_hull_meV_per_atom": 113, "band_gap_eV": 1.25, "band_gap_with_spin_orbit_eV": 1.17, "magnetic_order": "antiferromagnetic"}, "notes_on_the_results": {"notes": ["The gap with spin–orbit coupling is HSE06's, less the 0.08 eV that the coupling takes from the gap in r²SCAN+U+rVV10 on this structure.", "The remaining notes are on the crystal's structure and ground state.", "The crystal's relaxation moved far from the starting structure."]}, "run_times": {"this_property": ["HSE06 single point with band energies (12 atoms, 18 k-points, bands at 8 k-points, spin-polarised): 35 s on 16 vCPUs (Intel Xeon)."]}}